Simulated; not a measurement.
{"formula": "Ba6Au2Zn", "space_group": "Fmmm", "property": "relaxed structure and formation energy", "method": {"name": "r²SCAN+rVV10", "program": "dft", "known_error": "On layered crystals in our tests, it missed measured formation enthalpies by 0.08 eV per atom and volumes by 1.9% on average. Its competing phases and elements may have used any of our builds. Put on one zero, their energies agreed within 0.13 meV per atom in nine of ten, but about one magnetic run in fifty ended in another state."}, "notes": ["A learned potential took the relaxation's first steps, and DFT finished it. No distortion of lower symmetry was looked for, except any that an order of spins or orbitals brings, so the crystal may be unstable against one.", "The values with spin–orbit coupling rest on a further run, with no atom moved. All the others leave it out.", "The hull is built from a list of measured and predicted phases of these elements, in the same method. Most of those were relaxed by a learned potential and then loosely by DFT, which in a few left the potential's cell as it was.", "In our tests the cohesive energies of 22 transition metals missed by 0.4 eV per atom on average, and a compound carries its elements' errors in proportion.", "The states at the Fermi level are averaged over about 0.1 eV.", "A label such as Ba1 counts that element's sites, in the structure's order.", "The formation energy is relative to bcc Ba, fcc Au and hcp Zn.", "Our list of phases has no other structure of this formula, so none was compared."], "values": {"formation_energy_eV_per_atom": -0.398, "energy_above_hull_meV_per_atom": 0, "cohesive_energy_eV_per_atom": 2.92, "band_gap_eV": 0.0, "states_at_fermi_level_per_eV_per_atom": 0.93, "unenhanced_sommerfeld_coefficient_mJ_per_K2_per_mol_of_atoms": 2.18, "density_g_per_cm3": 5.76, "volume_Å3_per_atom": 41.09, "magnetic_order": "none", "formation_energy_with_spin_orbit_eV_per_atom": -0.397, "band_gap_with_spin_orbit_eV": 0.0, "states_at_fermi_level_with_spin_orbit_per_eV_per_atom": 0.95, "dimensions_of_bonding": 2, "is_polar": false, "nearest_neighbours_Å": {"Ba–Au": 3.37, "Ba–Zn": 3.43}, "neighbours": {"Ba1": "2 Au at 3.37 Å, 2 Zn at 3.43 Å and 5 Ba (1 at 3.81 and 4 at 4.07 Å)", "Ba2": "3 Au (2 at 3.41 and 1 at 3.44 Å), 1 Zn at 3.45 Å and 5 Ba (1 at 3.71, 2 at 3.98 and 2 at 4.07 Å)", "Au": "8 Ba (2 at 3.37, 4 at 3.41 and 2 at 3.44 Å) [cube]", "Zn": "8 Ba (4 at 3.43 and 4 at 3.45 Å) [cube]"}, "shortest_distances_of_other_pairs_Å": {"Au–Zn": 3.98}, "lowest_mixture_of_other_formulas": [{"formula": "Ba3Au2", "space_group": "R-3", "share_of_atoms": 0.37, "formation_energy_eV_per_atom": -0.629, "structure_is_from": "the Materials Project"}, {"formula": "Ba2Zn", "space_group": "I4/mmm", "share_of_atoms": 0.333, "formation_energy_eV_per_atom": -0.144, "structure_is_from": "the Materials Project"}, {"formula": "Ba3Au", "space_group": "P6_322", "share_of_atoms": 0.296, "formation_energy_eV_per_atom": -0.397, "structure_is_from": "our own calculations"}], "energy_above_that_mixture_meV_per_atom": 0}, "structure": {"cell": {"a": 5.713, "b": 15.089, "c": 17.162}, "sites": [["Ba", "8h", 0, 0.3738, 0], ["Ba", "16m", 0, 0.1229, 0.1693], ["Au", "8i", 0, 0, 0.3382], ["Zn", "4a", 0, 0, 0]], "relaxed_in": "r²SCAN+rVV10", "before_relaxation": {"source": "a calculated one from the Alexandria database", "space_group": "Fmmm", "cell": {"a": 5.821, "b": 15.082, "c": 17.512}, "sites": [["Ba", "8h", 0, 0.3715, 0], ["Ba", "16m", 0, 0.1256, 0.1688], ["Au", "8i", 0, 0, 0.3382], ["Zn", "4a", 0, 0, 0]]}}, "notes_on_the_results": {"notes": ["The strongest bonds, judged by their lengths, form layers, and the shortest contact between those is Ba–Ba at 4.70 Å.", "The relaxed crystal is itself among the listed phases, one from Alexandria.", "No lower state came from starting with parallel spins. The first, coarse run had moments, which died in the relaxation."]}, "run_times": {"relaxation_and_ground_state": ["The learned potential PET-MAD, first guess at the structure, which DFT may not use (9 atoms): 12 s on 4 vCPUs (AMD EPYC).", "r²SCAN+rVV10 single point, 4 runs (9 atoms): from 11 s (81 k-points, light settings) to 38 s (81 k-points, spin-polarised, light settings) on 4 vCPUs (AMD EPYC), summing to 97 s.", "r²SCAN+rVV10 relaxation, 3 runs (9 atoms): from 16 s (324 k-points, 3 steps) to 47 s (160 k-points, spin-polarised, 5 steps) on 16 vCPUs (AMD EPYC), summing to 1.7 min.", "r²SCAN+rVV10 single point with band energies (9 atoms, 160 k-points, bands at 121 k-points): 18 s on 16 vCPUs (AMD EPYC).", "r²SCAN+rVV10 single point with density of states (9 atoms, 75 k-points, 600-point k-mesh for the density of states): 12 s on 16 vCPUs (AMD EPYC).", "r²SCAN+rVV10+SOC single point with density of states (9 atoms, 75 k-points, 600-point k-mesh for the density of states): 40 s on 16 vCPUs (AMD EPYC).", "Together these used 54 vCPU-minutes."]}}